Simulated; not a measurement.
{"formula": "Ca3SnI8", "space_group": "R-3m", "property": "electric field gradients and quadrupole couplings", "method": {"name": "r²SCAN+rVV10", "program": "dft", "known_error": "In our tests on 74 crystals, 83 quadrupole couplings of various elements lay typically 10% from the measured ones, and within 25% four times in five, though small ones can be far off."}, "notes": ["The gradients are for atoms at rest. Vzz is the tensor's principal value of largest size. A coupling is the size of eQVzz/h, for the isotope's tabulated quadrupole moment Q (Stone, IAEA, INDC(NDS)-0833, 2021). A site's number counts its element's sites in the structure's order.", "Spin–orbit coupling is left out, which can move the gradients at and beside Sn and I. In our tests it moved some heavy elements' by next to nothing, and Bi's in Bi₂Se₃ by over half.", "The remaining notes are on the crystal's structure and ground state.", "The gap of a halide in r²SCAN+rVV10 is typically 25 to 35% too narrow, by our tests.", "With spin–orbit coupling a gap in r²SCAN+rVV10 is usually too narrow, so it needn't be nearer the real one than the gap without."], "structure": {"cell": {"a": 4.47, "c": 83.996}, "sites": [["Ca", "3a", 0, 0, 0], ["Ca", "6c", 0, 0, 0.083], ["Sn", "3b", 0, 0, 0.5], ["I", "6c", 0, 0, 0.1889], ["I", "6c", 0, 0, 0.2714], ["I", "6c", 0, 0, 0.3544], ["I", "6c", 0, 0, 0.4374]], "relaxed_in": "r²SCAN+rVV10", "starting_structure": "a calculated one, made by putting other elements into a structure from the Materials Project or the Crystallography Open Database and relaxing it with the learned potential PET-OMat"}, "values": {"sites": {"Ca1": {"Vzz_1e21_V_per_m2": 0.178, "asymmetry": 0.0, "isotope": "43Ca", "quadrupole_coupling_size_MHz": 0.176, "highest_NQR_line_MHz": 0.038}, "Ca2": {"Vzz_1e21_V_per_m2": 0.18, "asymmetry": 0.0, "isotope": "43Ca", "quadrupole_coupling_size_MHz": 0.178, "highest_NQR_line_MHz": 0.038}, "Sn": {"Vzz_1e21_V_per_m2": 0.65, "asymmetry": 0.0}, "I1": {"Vzz_1e21_V_per_m2": 2.46, "asymmetry": 0.0, "Vzz_axis": "along c", "isotope": "127I", "quadrupole_coupling_size_MHz": 41.0, "highest_NQR_line_MHz": 12.3}, "I2": {"Vzz_1e21_V_per_m2": -1.93, "asymmetry": 0.0, "Vzz_axis": "along c", "isotope": "127I", "quadrupole_coupling_size_MHz": 32.1, "highest_NQR_line_MHz": 9.63}, "I3": {"Vzz_1e21_V_per_m2": -1.92, "asymmetry": 0.0, "Vzz_axis": "along c", "isotope": "127I", "quadrupole_coupling_size_MHz": 32.0, "highest_NQR_line_MHz": 9.6}, "I4": {"Vzz_1e21_V_per_m2": -1.81, "asymmetry": 0.0, "Vzz_axis": "along c", "isotope": "127I", "quadrupole_coupling_size_MHz": 30.1, "highest_NQR_line_MHz": 9.02}}}, "ground_state": {"method": "r²SCAN+rVV10", "program": "dft", "energy_above_hull_meV_per_atom": 1, "magnetic_order": "none"}, "notes_on_the_results": {"notes": ["By Löwdin's projections, I1's p orbital along the axis of Vzz holds 1.74 electrons, and the two across it 1.74 each on average; I2's p orbital along the axis of Vzz holds 1.82 electrons, and the two across it 1.80 each on average; I3's p orbital along the axis of Vzz holds 1.82 electrons, and the two across it 1.80 each on average. These counts move charge from anions to cations, so they compare only between sites with like neighbours, and to about 0.03 electron. In our tests an imbalance of under 0.2 electron followed the gradient poorly."]}, "run_times": {"this_property": ["r²SCAN+rVV10 single point with electric field gradients (12 atoms, 100 k-points): 42 s on 4 vCPUs (Intel Xeon).", "r²SCAN+rVV10 single point (12 atoms, 100 k-points): 62 s on 4 vCPUs (Intel Xeon).", "Together these used 6.9 vCPU-minutes."]}}